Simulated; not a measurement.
{"formula": "CdP2", "space_group": "P2_1/c", "property": "elastic stiffness", "method": {"name": "r²SCAN, from the stresses under strains of about 1% with the atoms relaxed, at 0 K", "program": "dft", "known_error": "In our tests of r²SCAN on semiconductors and insulators without moments, the bulk modulus was typically 6% from the measured one (167 crystals), and the shear modulus 4%, mostly too high (57)."}, "notes": ["The constants are the independent ones, in Voigt's notation, with x along a and y in the plane of a and b.", "The first three moduli are a polycrystal's, as Hill's means of Reuss's and Voigt's bounds, and they give the sound speeds and the Debye temperature. The hydrostatic bulk modulus is a single crystal's, in the limit of zero pressure. The minimum conductivity is Cahill's estimate of what vibrations alone would carry in the same solid fully disordered, at high temperature, and isn't the crystal's.", "An elastically stable crystal can still have unstable vibrations."], "values": {"bulk_modulus_GPa": 59.7, "shear_modulus_GPa": 28.3, "young_modulus_GPa": 73.2, "poisson_ratio": 0.3, "elastically_stable": true, "elastic_constants_GPa": {"C11": 100, "C12": 50.1, "C13": 45.1, "C22": 94.0, "C23": 25.8, "C33": 106, "C44": 18.2, "C55": 33.0, "C66": 38.7, "C15": -2.6, "C25": 5.4, "C35": 1.8, "C46": 4.8}, "density_g_per_cm3": 4.11, "hydrostatic_bulk_modulus_GPa": 59.2, "bulk_modulus_bounds_GPa": [59.2, 60.3], "shear_modulus_bounds_GPa": [26.6, 29.9], "universal_anisotropy_index": 0.65, "bulk_over_shear_modulus": 2.11, "young_moduli_along_x_y_z_GPa": [62.8, 67.6, 85.4], "linear_compressibilities_along_x_y_z_per_TPa": [3.61, 7.08, 6.19], "longitudinal_sound_speed_km_per_s": 4.87, "transverse_sound_speed_km_per_s": 2.62, "mean_sound_speed_km_per_s": 2.93, "debye_temperature_K": 304, "minimum_lattice_thermal_conductivity_W_per_m_K": 0.69}, "measured": ["Measured on CdP2 (α, Pna21): density 4.19 g/cm³ (single crystal, directly measured density).", "Measured on CdP2 (α, Pna21): density 4.18 g/cm³ (single crystal, X-ray).", "Measured on CdP2 (tetragonal): density 4.19 g/cm³."], "structure": {"cell": {"a": 9.502, "b": 7.631, "c": 7.954, "beta": 102.09}, "sites": [["Cd", "4e", 0.0749, 0.244, 0.3922], ["Cd", "4e", 0.3971, 0.5945, 0.2268], ["P", "4e", 0.0956, 0.7427, 0.8998], ["P", "4e", 0.2342, 0.5245, 0.4498], ["P", "4e", 0.244, 0.5213, 0.9183], ["P", "4e", 0.3635, 0.5672, 0.712]], "relaxed_in": "r²SCAN", "starting_structure": "a guess, made by putting other elements into another crystal's structure, and relaxing or resizing it with learned potentials"}, "ground_state": {"method": "r²SCAN", "program": "dft", "energy_above_hull_meV_per_atom": 10, "magnetic_order": "none"}, "notes_on_the_results": {"notes": ["The remaining notes are on the crystal's structure and ground state.", "The crystal lies 10 meV per atom above another structure of this formula, one from the Materials Project in space group P4_12_12.", "At its size, the gap in r²SCAN is typically 20 to 40% too narrow, by our tests, and can be under half the real one."]}, "run_times": {"this_property": ["r²SCAN relaxation in a fixed cell for the elastic constants, 9 runs (24 atoms, 90 k-points): from 34 s (3 steps) to 63 s (5 steps) on 16 vCPUs, summing to 7.5 min."]}}